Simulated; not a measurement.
{"material": "amorphous SiO₂/largely crystalline HfO₂ with an oxide layer of 75% Sn and 25% Ce", "family": "dipole layers between amorphous silica and largely crystalline hafnia", "design": {"dopant": "Sn", "codopant": "Ce", "share": 25}, "added_cations_1e14_per_cm2": {"Ce": 1.81, "Sn": 5.44}, "method": "Learned potentials made this structure. NEP89 quenched the two films, and PET-MAD relaxed them, and then, with every mass set to 25 u, melted the middle of the stack at 5000 K, held it at 3200 K for 4.5 ps, cooled it to 1400 K in 9 ps and then to 100 K, and relaxed it. r²SCAN at 500 eV (PAW, Γ point, dipole correction) then relaxed it for up to 12 steps, towards 0.12 eV/Å. Atoms tagged 0 stayed where the potentials put them, and those tagged 2 moved as one body. The undoped stacks' and crystalline oxides' values were calculated beforehand in the DFT code, with the same PAW files. A threshold shift is the vacuum step of a blank, which is the same stack with a layer of HfO₂, less this stack's.", "check_against_measurements": "This method missed its check: for six elements, differences between mean shifts were 0.32 V off, where 0.25 was allowed and predicting no change gives 0.44. That supports a large change's direction, and not its size. The other quantities are unchecked. No measured shift was compared for Ce. No measured shift was compared for Sn.", "limits": "There is no silicon channel, gate metal or fixed charge, and the layer was put at the interface by hand. The potentials have no explicit long-range electrostatics. PET-MAD's energies favour large dipoles more than r²SCAN's do, so it probably exaggerates differences between layers. The slab's free faces can set its gap. The melt's height is fixed by an assumed volume for each oxide, which the added thickness mostly repeats.", "note": "This is one small glass. Its step scatters from glass to glass by 0.6 to 1.2 V, depending on the layer, so only the mean of many is a prediction. A state's shares are as the DFT code divides it among the atoms, and another division would give other shares.", "zero_of_the_shifts": "The blank only adds HfO₂ to HfO₂, which should shift nothing, yet its vacuum step lies 0.26 ± 0.05 V from that of the stack with no layer, for an unknown cause. So the zero of these shifts is unsure by about that much, and those from the blank were mostly more negative than the measured ones. This layer's mean shift is negative from the blank and positive from the stack with no layer, so the calculation doesn't show which way it moves a threshold.", "threshold_shift_of_all_cells_V": {"mean": -0.17, "standard_error": 0.061, "cells": 120, "mean_from_the_stack_with_no_layer": 0.108}, "r2SCAN": {"vacuum_step_hafnia_less_silica_eV": -0.941, "slab_gap_eV": 0.911, "highest_filled_state_shares": {"Si": 0.0, "O": 0.95, "Hf": 0.05, "Sn": 0.0, "Ce": 0.0}, "lowest_empty_state_shares": {"Si": 0.0, "O": 0.05, "Hf": 0.0, "Sn": 0.0, "Ce": 0.95}, "threshold_shift_V": -1.034, "largest_force_left_eV_per_angstrom": 0.096, "dopants": {"Ce": {"effective_coordination_number": 4.53, "oxygen_bond_angstrom": 2.202, "share_of_its_oxygens_on_Si": 0.7, "share_of_its_oxygens_on_Hf": 0.6}, "Sn": {"effective_coordination_number": 5.15, "oxygen_bond_angstrom": 2.028, "share_of_its_oxygens_on_Si": 0.39, "share_of_its_oxygens_on_Hf": 0.57}}, "Si_O_Si_bridges": 38, "oxygens_on_one_Si": 20, "O_O_bonds": 0}, "structure_from_the_learned_potentials": {"cell_angstrom": [10.5, 10.5, 29.0], "elements": "Si Si O O O Si O Si Si O O Si O O Si O O O O O O Si O O Si Si Si Si O O O Si O O O O Si O Si O O O O O Si O O O Si O O Si O Si O O Si O O O Si O Si O O O O O Si O Si O O O O Hf O Hf O Hf O O Hf O Hf Hf O O Hf O O O Hf O Hf O Hf O O O Hf O Hf O Hf Hf O Hf O O O O O O O O O O O O Hf O O O O Hf Hf O O Hf O O O Hf Hf Hf O Hf O O Hf O O O Sn O Sn Ce O O Ce Sn O O O O Sn O O O O O O Sn O O Sn O", "tags": "011011000100011110110110101111011001110111111100100100111010000011000100212111112222122221121212211111221112212111212121221212121222212221112211111111111111111111111111", "positions_angstrom": [[5.265, 9.789, 6.142], [7.507, 5.789, 9.18], [5.927, 8.201, 14.788], [4.364, 3.748, 6.547], [8.519, 5.237, 10.319], [4.703, 4.013, 11.677], [2.082, 4.79, 7.198], [4.171, 7.804, 8.156], [0.012, 1.104, 6.869], [8.83, 8.93, 12.347], [4.382, 6.175, 7.875], [0.307, 8.926, 5.878], [2.952, 1.602, 7.352], [9.281, 1.612, 12.956], [9.818, 9.022, 11.042], [9.751, 4.814, 17.835], [7.347, 0.7, 11.415], [5.263, 8.869, 7.52], [10.105, 3.162, 10.955], [9.261, 8.238, 9.716], [6.665, 4.502, 8.668], [5.086, 6.904, 10.718], [1.807, 2.943, 9.048], [0.81, 10.486, 5.981], [2.788, 1.622, 11.661], [8.231, 9.89, 6.115], [0.78, 6.743, 12.105], [5.07, 8.484, 13.451], [4.452, 5.429, 10.943], [3.843, 1.03, 12.807], [0.596, 0.721, 8.367], [5.064, 6.206, 16.562], [8.228, 3.958, 15.202], [3.448, 6.298, 5.506], [4.139, 8.991, 5.216], [10.138, 0.05, 10.67], [5.149, 0.771, 13.714], [7.882, 2.305, 9.246], [2.056, 1.378, 8.685], [5.824, 9.929, 13.007], [10.182, 6.659, 13.331], [2.208, 6.366, 12.772], [6.497, 6.815, 9.935], [6.273, 5.594, 15.658], [10.008, 4.604, 10.248], [9.06, 7.177, 15.777], [1.498, 8.148, 5.087], [10.365, 4.466, 8.674], [0.278, 2.026, 13.486], [6.758, 9.815, 5.456], [2.825, 8.132, 7.297], [6.476, 3.057, 9.366], [8.307, 6.558, 7.967], [2.994, 7.885, 5.69], [4.147, 7.87, 9.778], [2.721, 0.927, 10.164], [10.368, 7.303, 14.807], [8.932, 0.849, 6.506], [1.426, 1.331, 12.509], [9.318, 9.075, 5.188], [3.603, 5.219, 6.767], [0.397, 2.699, 6.759], [4.455, 2.186, 7.154], [5.073, 0.924, 6.317], [5.905, 3.25, 10.908], [0.505, 5.63, 10.976], [5.297, 2.321, 8.553], [10.45, 8.149, 7.296], [1.056, 3.74, 7.868], [5.288, 7.514, 12.202], [9.045, 8.014, 8.126], [8.076, 9.159, 7.548], [2.067, 5.444, 23.854], [3.517, 8.801, 13.765], [9.063, 5.444, 23.85], [7.327, 0.236, 19.737], [2.322, 8.887, 16.863], [3.77, 5.192, 19.692], [0.397, 7.242, 18.397], [8.938, 2.973, 18.444], [9.056, 2.634, 23.909], [2.062, 0.193, 23.86], [0.314, 1.485, 23.488], [0.318, 0.232, 21.904], [9.086, 8.161, 18.551], [9.07, 9.323, 22.39], [9.068, 0.195, 23.861], [0.313, 2.958, 22.101], [3.815, 6.733, 23.486], [5.59, 4.237, 20.208], [5.438, 7.714, 17.134], [5.565, 7.883, 23.913], [7.3, 5.613, 19.784], [5.56, 0.193, 23.846], [2.04, 6.854, 17.204], [7.323, 0.226, 21.903], [2.066, 4.071, 22.382], [0.318, 1.108, 14.865], [10.463, 2.324, 17.274], [8.014, 1.614, 17.268], [6.14, 9.535, 16.273], [7.902, 10.277, 15.183], [9.06, 4.069, 22.384], [7.301, 5.48, 21.904], [0.188, 5.52, 19.626], [5.52, 3.156, 18.172], [4.647, 9.96, 17.965], [5.558, 4.073, 22.386], [2.067, 2.636, 23.91], [7.312, 4.216, 18.139], [2.065, 7.886, 23.912], [9.099, 9.432, 20.195], [1.836, 9.545, 19.98], [7.419, 9.483, 17.995], [7.32, 8.204, 22.101], [1.934, 4.593, 20.362], [5.56, 5.441, 23.864], [9.043, 6.782, 20.075], [3.803, 0.224, 21.898], [1.653, 1.468, 19.08], [5.566, 9.315, 22.383], [5.558, 2.634, 23.91], [9.094, 4.211, 20.21], [3.816, 8.2, 22.093], [5.808, 9.489, 20.302], [3.81, 1.484, 23.48], [1.958, 2.926, 17.528], [3.812, 2.948, 22.085], [5.409, 2.864, 16.252], [7.314, 6.733, 23.488], [0.318, 8.204, 22.091], [0.32, 5.481, 21.899], [7.308, 2.954, 22.091], [9.48, 0.67, 16.394], [0.318, 6.737, 23.482], [2.067, 9.322, 22.384], [3.819, 5.477, 21.902], [2.696, 10.316, 18.239], [1.015, 6.35, 15.517], [5.647, 6.713, 20.064], [7.311, 1.487, 23.482], [9.07, 7.883, 23.913], [9.106, 1.486, 19.838], [3.61, 3.215, 18.708], [4.986, 8.228, 19.05], [4.918, 5.269, 17.875], [8.261, 5.482, 16.515], [2.388, 4.816, 14.205], [10.189, 9.987, 17.847], [0.695, 8.231, 11.469], [2.207, 10.058, 14.906], [6.326, 3.632, 14.723], [3.271, 3.189, 11.617], [3.276, 7.148, 18.95], [4.81, 0.245, 15.224], [3.62, 6.289, 15.856], [0.217, 0.286, 19.844], [0.684, 3.556, 13.678], [2.46, 1.022, 16.668], [4.974, 4.243, 13.3], [0.395, 8.842, 14.814], [1.855, 5.026, 18.03], [6.254, 1.729, 19.293], [7.934, 10.497, 13.141], [6.356, 1.836, 13.741], [2.57, 3.527, 15.724], [8.935, 1.606, 10.76], [7.692, 6.75, 18.014]]}, "structure_after_r2SCAN": {"cell_angstrom": [10.5, 10.5, 29.0], "elements": "Si Si O O O Si O Si Si O O Si O O Si O O O O O O Si O O Si Si Si Si O O O Si O O O O Si O Si O O O O O Si O O O Si O O Si O Si O O Si O O O Si O Si O O O O O Si O Si O O O O Hf O Hf O Hf O O Hf O Hf Hf O O Hf O O O Hf O Hf O Hf O O O Hf O Hf O Hf Hf O Hf O O O O O O O O O O O O Hf O O O O Hf Hf O O Hf O O O Hf Hf Hf O Hf O O Hf O O O Sn O Sn Ce O O Ce Sn O O O O Sn O O O O O O Sn O O Sn O", "tags": "011011000100011110110110101111011001110111111100100100111010000011000100212111112222122221121212211111221112212111212121221212121222212221112211111111111111111111111111", "positions_angstrom": [[5.265, 9.789, 6.142], [7.514, 5.783, 9.163], [5.957, 7.955, 14.622], [4.364, 3.748, 6.547], [8.503, 5.229, 10.318], [4.752, 3.902, 11.569], [2.082, 4.79, 7.198], [4.171, 7.804, 8.156], [0.012, 1.104, 6.869], [8.872, 8.839, 12.292], [4.382, 6.175, 7.875], [0.307, 8.926, 5.878], [2.952, 1.602, 7.352], [9.219, 1.493, 12.855], [9.874, 8.948, 11.014], [9.801, 4.39, 17.593], [7.362, 0.519, 11.197], [5.263, 8.869, 7.52], [10.033, 3.105, 10.916], [9.297, 8.173, 9.706], [6.665, 4.502, 8.668], [5.05, 6.773, 10.622], [1.803, 2.937, 9.058], [0.81, 10.486, 5.981], [2.79, 1.516, 11.591], [8.231, 9.89, 6.115], [0.787, 6.659, 12.088], [5.065, 8.267, 13.332], [4.443, 5.275, 10.776], [3.741, 0.834, 12.776], [0.596, 0.721, 8.367], [5.096, 5.844, 16.379], [8.284, 3.705, 14.924], [3.448, 6.298, 5.506], [4.139, 8.991, 5.216], [10.193, -0.028, 10.627], [5.101, 0.53, 13.592], [7.928, 2.277, 9.144], [2.056, 1.378, 8.685], [5.754, 9.717, 12.813], [10.155, 6.614, 13.284], [2.202, 6.227, 12.741], [6.474, 6.802, 9.87], [6.32, 5.299, 15.466], [9.973, 4.558, 10.238], [9.082, 6.919, 15.808], [1.498, 8.148, 5.087], [10.365, 4.466, 8.674], [0.223, 1.908, 13.373], [6.758, 9.815, 5.456], [2.825, 8.132, 7.297], [6.527, 3.029, 9.31], [8.307, 6.558, 7.967], [2.994, 7.885, 5.69], [4.112, 7.822, 9.777], [2.755, 0.84, 10.094], [10.342, 7.167, 14.79], [8.932, 0.849, 6.506], [1.37, 1.36, 12.324], [9.318, 9.075, 5.188], [3.603, 5.219, 6.767], [0.397, 2.699, 6.759], [4.455, 2.186, 7.154], [5.073, 0.924, 6.317], [6.009, 3.167, 10.873], [0.493, 5.555, 10.966], [5.297, 2.321, 8.553], [10.45, 8.149, 7.296], [1.056, 3.74, 7.868], [5.258, 7.249, 12.138], [9.045, 8.014, 8.126], [8.076, 9.159, 7.548], [2.092, 4.956, 23.612], [3.509, 8.579, 13.66], [9.087, 4.956, 23.609], [7.375, -0.21, 19.533], [2.396, 8.574, 16.726], [3.79, 4.744, 19.47], [0.443, 6.828, 18.244], [8.953, 2.513, 18.185], [9.08, 2.147, 23.668], [2.086, -0.294, 23.618], [0.338, 0.998, 23.246], [0.342, -0.256, 21.663], [9.115, 7.715, 18.311], [9.094, 8.835, 22.149], [9.092, -0.293, 23.62], [0.337, 2.47, 21.86], [3.839, 6.246, 23.244], [5.614, 3.771, 19.948], [5.45, 7.355, 16.941], [5.589, 7.396, 23.672], [7.312, 5.163, 19.572], [5.585, -0.294, 23.605], [2.087, 6.549, 17.078], [7.347, -0.261, 21.662], [2.09, 3.584, 22.141], [0.379, 0.872, 14.651], [10.517, 1.882, 17.082], [8.085, 1.207, 16.934], [6.178, 9.232, 16.13], [7.886, 9.981, 14.965], [9.084, 3.581, 22.143], [7.325, 4.992, 21.662], [0.196, 5.078, 19.421], [5.562, 2.747, 17.923], [4.722, 9.603, 17.784], [5.582, 3.586, 22.145], [2.092, 2.148, 23.669], [7.353, 3.8, 17.883], [2.089, 7.398, 23.67], [9.126, 8.979, 19.964], [1.89, 9.117, 19.752], [7.478, 9.08, 17.778], [7.344, 7.716, 21.86], [1.955, 4.096, 20.104], [5.584, 4.954, 23.623], [9.064, 6.328, 19.854], [3.827, -0.263, 21.657], [1.681, 1.087, 18.91], [5.59, 8.827, 22.141], [5.582, 2.146, 23.669], [9.121, 3.749, 19.966], [3.84, 7.712, 21.852], [5.833, 9.054, 20.076], [3.834, 0.997, 23.238], [1.961, 2.594, 17.318], [3.836, 2.46, 21.844], [5.47, 2.562, 15.99], [7.338, 6.245, 23.246], [0.342, 7.716, 21.85], [0.344, 4.993, 21.657], [7.332, 2.466, 21.85], [9.561, 0.214, 16.136], [0.342, 6.25, 23.24], [2.091, 8.834, 22.143], [3.843, 4.989, 21.661], [2.794, 9.986, 18.122], [1.042, 6.212, 15.381], [5.668, 6.272, 19.879], [7.335, 1.0, 23.24], [9.094, 7.396, 23.672], [9.129, 1.034, 19.58], [3.65, 2.763, 18.448], [5.02, 7.788, 18.854], [4.954, 4.871, 17.664], [8.296, 5.112, 16.343], [2.369, 4.584, 14.09], [10.227, 9.568, 17.65], [0.748, 8.158, 11.465], [2.228, 9.817, 14.811], [6.377, 3.394, 14.498], [3.342, 3.049, 11.547], [3.31, 6.734, 18.799], [4.832, -0.032, 15.091], [3.64, 5.94, 15.692], [0.246, -0.154, 19.603], [0.565, 3.44, 13.664], [2.52, 0.67, 16.504], [5.018, 4.116, 13.177], [0.241, 8.746, 14.912], [1.925, 4.662, 17.793], [6.383, 1.311, 18.98], [7.861, 10.371, 12.97], [6.324, 1.581, 13.529], [2.592, 3.152, 15.509], [8.95, 1.497, 10.646], [7.666, 6.33, 17.846]]}, "run_times": ["melt and quench of 2 cells with the learned potential PET-MAD, 64 runs (168 atoms): 2,030 to 7,468 s each on 4 vCPUs (AMD EPYC, Intel Xeon).", "r²SCAN relaxation, 128 runs (168 atoms): 374 to 7,427 s each on 16 vCPUs (AMD EPYC, Intel Xeon).", "HSE06 single point, 3 runs (168 atoms): 549 to 1,929 s each on 16 vCPUs (AMD EPYC, Intel Xeon)."]}